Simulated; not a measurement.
{"film": "amorphous In₂O₃", "guest": "Mo", "method": "Plane-wave PAW DFT in our DFT code, at Γ, in fixed periodic cells with one added atom of the guest. Many starts were proposed by a learned potential, and r²SCAN found every structure here, with a cutoff of 330 eV, coarse grids and a held total spin. Energies are single points at those structures, with a free spin and the program's search for lower electronic states, in r²SCAN, r²SCAN+rVV10 and PBEsol at 570 eV, and in HSE06 and DD-PBE0 at 510 eV. (The cutoffs are smooth, and the program's warnings quote their upper ends, 10% higher.) Another method may prefer another site, spin or path than r²SCAN's. DD-PBE0 is PBE0 with 1/ε∞ of exact exchange, here 0.23. A full shell with a wide gap was tested for a magnetic state only in r²SCAN. There is no spin–orbit coupling, and no thermal or zero-point term. A cell's highest filled and lowest empty Kohn–Sham levels are given where they lie at the guest, shifted for its images, which can put them outside the gap.", "cells": "The film is modelled by 6 periodic cells, with no surface, which were chosen from 8 for a low energy and a wide gap. First the learned potential PET-MAD-S 1.6 quenched them from the melt at a median rate of about 60 K/ps, with springs to keep hot anions from pairing. r²SCAN, in an earlier build of our DFT code, then aged each by keeping whichever of over 100 local disturbances lowered it, and r²SCAN+rVV10 relaxed it to zero stress. This record uses 2 of them.", "check_against_measurements": "We found no measured energy of solution or charge level to check these against. Ten ions' bonds in silica, two silicate glasses and As₂Se₃ were a mean of 3.7% from those in X-ray absorption, and mostly too long, which missed our mark of 3%. The measured ions have compensating charges nearby, which these lack, and six are in a glass of another composition.", "known_errors": "Cells scatter by a median 0.14 eV, and in 10 trials another seed's first search moved the stablest energy by a mean of 0.15 eV (each about 6% of a typical one), and at worst by 0.65 eV. In cells four times as large, 9 energies at charge +1 moved by a mean of 0.02 eV (about 1%), 16 at +2 by 0.10 eV (2%), and 10 at higher charges by 0.25 eV (5%), and at worst by 0.53 eV. About a tenth of charged sites have a potential that is centred away from the guest, and can be further off. VASP's r²SCAN, at the same structures, differed from 21 energies of solution by a mean of 0.04 eV (1.5%). A search twice as hard found a site over 0.1 eV lower for 16 of 81 charges, and ended that much higher for 3. Real films have rarer and deeper sites, and other defects, than a few small cells do, and their density may differ.", "film_alone": {"atoms_in_a_cell": {"In": 42, "O": 63}, "density_g_per_cm3": 7.13, "r²SCAN_permittivity_at_Γ_as_a_median_of_three_cells": {"static": 15.25, "optical": 4.4}, "gap_at_Γ_eV": {"r²SCAN": 1.14, "r²SCAN+rVV10": 1.1, "PBEsol": 0.56, "HSE06": 2.1, "DD-PBE0": 2.64}}, "definitions": "An energy of solution is that of moving one atom from its own crystal (bcc Mo, relaxed in each semilocal method on a dense mesh), or from the vacuum, to the lowest site found in a cell. Any electrons go to or from the middle of that method's gap. A real contact sets another Fermi level, and each eV higher adds the charge × 1 eV, so a negative energy needn't mean that the metal dissolves. A charge is the whole cell's, and needn't be the guest's oxidation state. Its images are corrected by Kumagai and Oba's scheme. Charges from 0 to +6 were tried. A learned potential relaxed over 100 starts in a cell, in its voids and its bonds, and at each charge r²SCAN relaxed the lowest few and some others. In cell 1 r²SCAN also started from low sites found there for W. The guest replaces no atom, so a slow reaction with the film could end lower. A charge has values only if r²SCAN leaves no loose electron, hole or spin in the film in at least half of the cells, though the film's own bonds may take up or give a pair of electrons. A level under 0 or over the gap lies in a band. Two of the film's atoms count as bonded up to 0.33 Å over their covalent radii's sum, unless both are Si, Ge, B or P and they share two or more N, O or C neighbours. A bond is listed as broken or made only if their distance also changes by over 0.5 Å, and a metal's contacts with metals, Si or Ge aren't listed.", "stablest_charge_at_mid-gap": {"r²SCAN": "+6", "r²SCAN+rVV10": "+6", "PBEsol": "+6", "HSE06": "+6", "DD-PBE0": "+6"}, "its_mean_energy_of_solution_eV": {"from_its_crystal": {"r²SCAN": -6.8, "r²SCAN+rVV10": -7.04, "PBEsol": -7.45}, "from_the_free_atom": {"r²SCAN": -12.42, "r²SCAN+rVV10": -13.02, "PBEsol": -14.56, "HSE06": -13.35, "DD-PBE0": -13.44}}, "references'_moments_μB": {"the_free_atom": 6.0}, "methods_agree_on": {"the_sign_from_its_crystal": true, "the_sign_from_the_free_atom": true}, "by_charge": {"+6": {"mean_from_its_crystal_eV": {"r²SCAN": -6.8, "r²SCAN+rVV10": -7.04, "PBEsol": -7.45}, "mean_from_the_free_atom_eV": {"r²SCAN": -12.42, "r²SCAN+rVV10": -13.02, "PBEsol": -14.56, "HSE06": -13.35, "DD-PBE0": -13.44}, "r²SCAN_lowest_sites": {"cell 1": {"from_its_crystal_eV": -6.02, "charge_correction_in_that_eV": 2.95, "film's_bonds_changed": {"broken": {"In–O": 67}, "made": {"In–O": 64}}, "neighbours_Å": "O 1.74, O 1.79, O 1.83, O 1.96, O 2.00", "guest's_Bader_charge_e": 2.78, "cell's_moment_μB": 0}}}}, "charges_with_no_value": {"0": "In r²SCAN an electron lies in the film, away from the guest, in most or all of the cells.", "+1": "In r²SCAN an electron lies in the film, away from the guest, in most or all of the cells.", "+2": "In r²SCAN an electron lies in the film, away from the guest, in most or all of the cells.", "+3": "In r²SCAN an electron lies in the film, away from the guest, in most or all of the cells.", "+4": "In r²SCAN an electron lies in the film, away from the guest, in most or all of the cells.", "+5": "In r²SCAN an electron lies in the film, away from the guest, in most or all of the cells."}, "notes_on_the_results": {"doubts": ["The search found the cell lower at mid-gap at charge +5, which has no value."]}, "run_times": ["the guest's starting places, by geometry alone, 2 runs: 8 to 11 s each on 4 vCPUs (AMD EPYC, Intel Xeon).", "relaxations with a learned potential, and not DFT, 28 runs (106 atoms): 3 to 25 s each on one shared H100.", "relaxations at each charge, in r²SCAN at the searches' cutoff, in our DFT code, 2 runs (106 atoms): 3,604 to 8,565 s each on 16 vCPUs (Intel Xeon).", "relaxations at each charge, in r²SCAN at the searches' cutoff, in our DFT code, 4 runs (106 atoms): 24 to 877 s each on 4 vCPUs (AMD EPYC, Intel Xeon).", "single points in r²SCAN, then r²SCAN+rVV10, then PBEsol, with the search for lower states, in our DFT code, 6 runs (105 to 106 atoms): 98 to 985 s each on 8 vCPUs (AMD EPYC, Intel Xeon).", "single points in HSE06, then DD-PBE0, with the search for lower states, in our DFT code, 2 runs (105 atoms): 24 to 28 s each on one H200.", "relaxations of the film with the guest taken out, in r²SCAN at the searches' cutoff, in our DFT code, 2 runs (105 atoms): 323 to 426 s each on 4 vCPUs (AMD EPYC).", "single points in HSE06, then DD-PBE0, with the search for lower states, in our DFT code, 4 runs (106 atoms): 32 to 44 s each on one H100.", "single points in r²SCAN, with the search for lower states, in our DFT code (105 atoms): 199 s on 8 vCPUs (Intel Xeon).", "the free atom in r²SCAN, in our DFT code (1 atoms): 24 s on 8 vCPUs (AMD EPYC).", "the free atom in r²SCAN+rVV10, in our DFT code (1 atoms): 32 s on 8 vCPUs (AMD EPYC).", "the free atom in PBEsol, in our DFT code (1 atoms): 15 s on 8 vCPUs (AMD EPYC).", "the free atom in HSE06, in our DFT code (1 atoms): 23 s on 8 vCPUs (AMD EPYC).", "the free atom in DD-PBE0, in our DFT code (1 atoms): 25 s on 8 vCPUs (AMD EPYC).", "the guest's own crystal, relaxed in r²SCAN, in our DFT code (1 atoms): 11 s on 8 vCPUs (AMD EPYC).", "the guest's own crystal, relaxed in r²SCAN+rVV10, in our DFT code (1 atoms): 14 s on 8 vCPUs (AMD EPYC).", "the guest's own crystal, relaxed in PBEsol, in our DFT code (1 atoms): 8 s on 8 vCPUs (AMD EPYC)."]}